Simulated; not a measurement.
{"formula": "MgRu5Ga6", "space_group": "Immm", "property": "electric field gradients and quadrupole couplings", "method": {"name": "r²SCAN", "program": "dft", "known_error": "In our tests on 74 crystals, 83 quadrupole couplings of various elements lay typically 10% from the measured ones, and within 25% four times in five, though small ones can be far off."}, "notes": ["The gradients are for atoms at rest. Vzz is the tensor's principal value of largest size. A coupling is the size of eQVzz/h, for the isotope's tabulated quadrupole moment Q (Stone, IAEA, INDC(NDS)-0833, 2021). A site's number counts its element's sites in the structure's order."], "caution": "Some of these results are doubtful; see the notes after them.", "structure": {"cell": {"a": 4.267, "b": 6.152, "c": 12.691}, "sites": [["Mg", "2a", 0, 0, 0], ["Ru", "2d", 0.5, 0, 0.5], ["Ru", "4i", 0, 0, 0.3302], ["Ru", "4j", 0.5, 0, 0.1492], ["Ga", "4h", 0, 0.2217, 0.5], ["Ga", "8l", 0, 0.2646, 0.1753]], "relaxed_in": "r²SCAN", "starting_structure": "a calculated one from the Alexandria database"}, "values": {"sites": {"Mg": {"Vzz_1e21_V_per_m2": 1.24, "asymmetry": 0.72, "isotope": "25Mg", "quadrupole_coupling_size_MHz": 5.96, "highest_NQR_line_MHz": 1.65}, "Ru1": {"Vzz_1e21_V_per_m2": 3.76, "asymmetry": 0.69, "isotope": "101Ru", "quadrupole_coupling_size_MHz": 41.8, "highest_NQR_line_MHz": 11.6}, "Ru2": {"Vzz_1e21_V_per_m2": 1.07, "asymmetry": 0.15, "isotope": "101Ru", "quadrupole_coupling_size_MHz": 11.9, "highest_NQR_line_MHz": 3.55}, "Ru3": {"Vzz_1e21_V_per_m2": -1.73, "asymmetry": 0.05, "isotope": "101Ru", "quadrupole_coupling_size_MHz": 19.3, "highest_NQR_line_MHz": 5.77}, "Ga1": {"Vzz_1e21_V_per_m2": 3.58, "asymmetry": 0.13, "Vzz_axis": "along a", "isotope": "69Ga", "quadrupole_coupling_size_MHz": 14.8, "highest_NQR_line_MHz": 7.42}, "Ga2": {"Vzz_1e21_V_per_m2": 2.83, "asymmetry": 0.28, "Vzz_axis": "along its bonds to Mg and Ru", "isotope": "69Ga", "quadrupole_coupling_size_MHz": 11.7, "highest_NQR_line_MHz": 5.92}}}, "ground_state": {"method": "r²SCAN", "program": "dft", "energy_above_hull_meV_per_atom": 0, "magnetic_order": "none"}, "notes_on_the_results": {"notes": ["By Löwdin's projections, Ga1's p orbital along the axis of Vzz holds 0.74 electrons, and the two across it 0.77 each on average; Ga2's p orbital along the axis of Vzz holds 0.75 electrons, and the two across it 0.73 each on average. These counts move charge from anions to cations, so they compare only between sites with like neighbours, and to about 0.03 electron. In our tests an imbalance of under 0.2 electron followed the gradient poorly.", "At Mg, Ru1, Ru2 and Ru3, a coarser mesh of k-points may change the gradient by up to a quarter, or by 0.04 × 10²¹ V/m² where it is small."]}, "run_times": {"this_property": ["r²SCAN single point with electric field gradients (12 atoms, 1,125 k-points): 16 s on 16 vCPUs (AMD EPYC).", "r²SCAN single point with electric field gradients (12 atoms, 540 k-points): 34 s on 4 vCPUs (AMD EPYC).", "r²SCAN single point (12 atoms, 540 k-points): 44 s on 4 vCPUs (AMD EPYC).", "Together these used 9.5 vCPU-minutes."]}}